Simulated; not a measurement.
{"formula": "LiInTe2", "space_group": "I-42d", "property": "quasiparticle band gap", "method": {"name": "G₀W₀ from r²SCAN, without phonons or spin–orbit coupling, but for the values that name the coupling", "program": "dft", "known_error": "In our tests on 16 semiconductors with heavy atoms, none an oxide, G₀W₀ from r²SCAN missed the measured band gap by 0.2 eV on average without spin–orbit coupling, and by 0.13 with it."}, "notes": ["For the gap with spin–orbit coupling, each band edge is moved as the coupling moves it in r²SCAN.", "The DFT code gives the quasiparticle levels, and our own scripts extrapolate them in plane waves and k-points and interpolate them onto a denser mesh of k-points."], "values": {"band_gap_eV": 2.74, "gap_type": "direct", "valence_top_at": "Γ", "conduction_bottom_at": "Γ", "least_direct_gap_eV": 2.74, "numerical_error_eV": 0.06, "quasiparticle_weight_at_valence_top": 0.77, "quasiparticle_weight_at_conduction_bottom": 0.79, "gap_between_the_same_states_in_r²SCAN_eV": 1.97, "gap_between_the_same_states_with_bare_exchange_eV": 7.3, "band_gap_with_spin_orbit_eV": 2.49, "least_direct_gap_with_spin_orbit_eV": 2.49}, "measured": ["Measured: band gap 1.46 eV (chalcopyrite).", "Measured: band gap 1.5 eV (tetragonal, direct)."], "structure": {"cell": {"a": 6.441, "c": 12.598}, "sites": [["Li", "4a", 0, 0, 0], ["In", "4b", 0, 0, 0.5], ["Te", "8d", 0.2422, 0.25, 0.125]], "relaxed_in": "r²SCAN+rVV10", "starting_structure": "a calculated one from the Materials Project"}, "ground_state": {"method": "r²SCAN+rVV10", "program": "dft", "energy_above_hull_meV_per_atom": 0, "band_gap_eV": 1.93, "band_gap_with_spin_orbit_eV": 1.68, "magnetic_order": "none"}, "notes_on_the_results": {"notes": ["G₀W₀ starts from r²SCAN without rVV10, whose gap on this structure is 1.97 eV.", "On 32 k-points, with the screening and the empty bands cut off at 100 eV, G₀W₀'s gap is an unconverged 2.70 eV. Extrapolating the mesh, from 16 and 32 points, changes that by +0.03 eV. Extrapolating the basis, by runs with harder PAW files and cutoffs of up to 260 eV on a coarser mesh, and by a remainder that is fitted to higher cutoffs in small cells, changes it by +0.01 eV. The numerical error is about ±0.06 eV, mostly from the basis."]}, "run_times": {"this_property": ["G₀W₀@r²SCAN quasiparticle energies with their ground state, 5 runs (8 atoms): from 13 s (4 k-points, 641 bands, 100 eV screening cutoff) to 55 s (32 k-points, 641 bands, 100 eV screening cutoff) on 4 vCPUs (AMD EPYC), summing to 2.7 min.", "G₀W₀@r²SCAN quasiparticle energies with their ground state (8 atoms, 4 k-points, 2,544 bands, 260 eV screening cutoff): 81 s on 16 vCPUs (Intel Xeon).", "r²SCAN+rVV10 single point with band energies (8 atoms, 32 k-points, bands at 5 k-points): 14 s on 4 vCPUs (Intel Xeon Platinum 8259CL).", "r²SCAN single point, 2 runs (8 atoms): 10 s (32 k-points) and 13 s (147 k-points) on 4 vCPUs (Intel Xeon).", "r²SCAN single point with band energies, 2 runs (8 atoms, 32 k-points): 7 s (bands at 3 k-points) and 23 s (bands at 39 k-points) on 4 vCPUs (Intel Xeon).", "r²SCAN+SOC single point with band energies (8 atoms, 32 k-points, with a search for the band edges over many further k-points): 27 s on 4 vCPUs (AMD EPYC 9R45).", "Together these used 39 vCPU-minutes."]}}